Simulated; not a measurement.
{"molecule": "Et2S", "what": "How diethyl sulfide ionises, takes up an electron and breaks into ions, in the gas", "formula": "C4H10S", "smiles": "CCSCC", "about": "Each species is calculated as one molecule in vacuum, in its lowest form found. Molecules are chosen to fill series, and some have never been made.", "series": ["The ions of sulfides and their oxides, in the gas", "Ions by the loss of CH3 from sulfides and their oxides, in the gas", "Ions by the loss of H from sulfides and their oxides, in the gas"], "method": {"program": "PySCF 2.15.1, with density fitting. Our own code converges most of its orbitals, by direct minimisation, moves the atoms, and does some of its sums in a faster order.", "structures": "Relaxed in ωB97X-D3(BJ) and def2-TZVP (def2-SVP on C and H past 12 atoms), with core potentials beyond Kr, and with diffuse s and p functions for an anion. Differences of its forces gave the harmonic vibrations. Hirshfeld's charges and spins rest on spherical, spin-restricted Hartree–Fock atoms in their ground configurations, with fractional fillings.", "search": "A neutral's shapes, conformers and spins were searched with the learned potential OrbMol-v2, and then with DFT. Each ion was relaxed in its likely spins, first in def2-SVP, from the neutral's structure, from forms that the potential proposed and, with up to 8 atoms, from stretched and bent ones. It's the lowest form that any start reached, even if its bonds changed. Other isomers weren't searched for, and may lie lower. For CH3CH2SCH2CH2⁺, a low form with other bonds that the search had passed over was then tried in ωB97M-V. Whatever its spin, such a further form is given only if, with the shared terms, it's over 0.05 eV below the first in ωB97M-V, and below it in another functional too.", "energies": "Differences of single points on those structures, with all electrons and scalar relativity (X2C), in x2c-TZVPPall with diffuse s, p and d functions (on H, x2c-TZVPall with a diffuse s). Each electronic state is the lowest found in ωB97X-D3(BJ), and the other methods start from it. Open shells are unrestricted, and so is a singlet where that was found to lower it. The main method is ωB97M-V, whose VV10 term is added after convergence, and B2GP-PLYP is a double hybrid. Each species has the spin that is lowest in ωB97M-V, unless all three other functionals put another lower. PBE0, and r²SCAN more so, tend to spread a hole or an extra electron too widely, which makes such ions too stable. An anion counts only if it holds its electron, in ωB97M-V and at its own structure, since the energy of one that doesn't depends on the basis.", "CCSD(T)": "On BHandHLYP's determinant of the same state, in x2c-QZVPPall with diffuse s to f functions (on H, x2c-TZVPPall with diffuse s and p). The empty orbitals are cut to the natural ones with fillings over about 10⁻⁴, and MP2 adds the rest. The valence is correlated, with the outer core of groups 1 to 12 and the filled d shell of groups 13 and 14. It isn't extrapolated to a complete basis.", "shared_terms": "Every method's value includes the same spin–orbit shift, from two-component X2C with Boettger's screening, in a split-valence basis, with 30% exact and 70% non-collinear Slater exchange, whose spin part is scaled where a transition metal's spin would otherwise change. In tests that scaling itself lowered a state by up to 0.14 eV (2% of an ionisation energy), and which states had it isn't recorded. The shift can also miss much of a degenerate level's lowering, which matters most in small radicals of heavy metals. Adiabatic values and thresholds are for 0 K, with the same unscaled zero-point energies. Vertical ones have none. An affinity is positive where the anion lies below the neutral.", "neutrals_whose_search_was_refined_in_PBE0-D3(BJ)_in_dft": ["Et2S", "CH3", "CH3CH2S", "C2H5"]}, "checks_against_measurements": ["On 58 measured vertical ionisation energies of main-group molecules (all closed-shell, and mostly halides, hydrides and organics), ωB97M-V is off by a mean of 0.14 eV (1.3%), which passes the limit of 3% that was set beforehand, as do its trends. Its mean signed error is -0.7%, and its largest is 0.64 eV. Its differences between related molecules are 8% off, and 123 of the 123 that are clearly not zero have the right sign. The other methods' mean errors are PBE0-D3(BJ) 2.6% on 58, r²SCAN-D4 3.9% on 58, B2GP-PLYP-D3(BJ) 1.5% on 58, CCSD(T) 0.8% on 57.", "On 34 measured adiabatic ionisation energies of main-group molecules (mostly small hydrides, halides and alkyls, and none of Ga, In, Sn or Zn), ωB97M-V is off by a mean of 0.16 eV (1.6%), which passes the limit of 3% that was set beforehand, as do its trends. Its mean signed error is -1.5%, and its largest is 0.49 eV. Its differences between related molecules are 6% off, and 62 of the 63 that are clearly not zero have the right sign. The other methods' mean errors are PBE0-D3(BJ) 2.0% on 52, r²SCAN-D4 2.6% on 52, B2GP-PLYP-D3(BJ) 1.4% on 52, CCSD(T) 0.7% on 52. Cases that ωB97M-V was probably fitted to don't count for it.", "On 16 measured thresholds of dissociative ionisation (of halomethanes, three hydrides and three carbonyls), ωB97M-V is off by a mean of 0.25 eV (2.1%), which passes the limit of 3% that was set beforehand, as do its trends. It had no case like this one, so this counts as unchecked.", "Vertical affinities and the other thresholds have no check of their own."], "check_of_the_search": "120 of these molecules, of up to 25 atoms, were drawn at random and calculated again from other starts, with twice the search. Of 63 main-group ones, 59 kept their ionisation energies and adiabatic affinity within 0.05 eV (about 0.5% of an ionisation energy), and in 1 a value changed by over 0.2 eV or only one search found the ion. Of 57 with a transition metal, 54 kept their ionisation energies and adiabatic affinity within 0.05 eV (about 0.5% of an ionisation energy), and in none a value changed by over 0.2 eV or only one search found the ion.", "check_in_a_second_code": "Psi4 1.11 repeated ωB97M-V's single points for 56 small molecules drawn at random, from its own first guess and with no search for the electronic state. Of 99 adiabatic ionisation energies and affinities, 88 agree within 0.02 eV (about 0.2% of an ionisation energy, or 1% of an affinity), and 9 differ by over 0.1 eV. In 8 of those Psi4's total energies are the higher, as they would be if it stopped in a higher state. The median difference is 0.3 meV. ", "ionisation": {"vertical_ionisation_energy": {"eV": {"ωB97M-V": 8.45, "PBE0-D3(BJ)": 8.3, "r²SCAN-D4": 8.24, "B2GP-PLYP-D3(BJ)": 8.39, "CCSD(T)": 8.51}, "agreement": "They agree on its sign, and span 0.27 eV (3% of ωB97M-V's).", "of_which_eV": {"spin–orbit": 0.0}}, "adiabatic_ionisation_energy": {"eV": {"ωB97M-V": 8.31, "PBE0-D3(BJ)": 8.15, "r²SCAN-D4": 8.1, "B2GP-PLYP-D3(BJ)": 8.26, "CCSD(T)": 8.38}, "agreement": "They agree on its sign, and span 0.28 eV (3% of ωB97M-V's).", "of_which_eV": {"zero-point": -0.05, "spin–orbit": 0.0}}, "the_ion's_relaxation_from_the_neutral's_structure_in_ωB97M-V_eV": -0.09, "the_orbital_that_is_emptied_in_ωB97M-V": {"percent_on": {"S 3p": 87, "H 1s": 6, "C 2p": 5}, "rms_radius_Å": 1.5, "without_that_electron_it_is_a": "doublet"}}, "attachment": {"notes": ["At the neutral's structure, Et2S⁻ isn't bound in these calculations, so no vertical affinity is given.", "No form of Et2S⁻ was found that holds its electron and lies less than 1 eV above Et2S, in ωB97X-D3(BJ) and without zero-point energy."]}, "breaking": {"a_threshold_is": "The least energy that an electron has to bring, for two parts at rest in their lowest forms. An ion can appear later than that, since no barrier or rate of breaking is calculated, and attachment happens only at the molecule's resonances, which aren't calculated either. A negative threshold means that the step gives out energy. To break a bond into neutrals or an ion pair, an electron usually has to excite the molecule first, which can take several eV more than the energy given. Only the breaks that are listed were calculated, and another, such as one within a ligand or the loss of H2 or HX, may need less.", "breaks": [{"parts": [{"species": "CH3CH2SCH2", "spins": {"CH3CH2SCH2": "doublet", "CH3CH2SCH2⁺": "singlet", "CH3CH2SCH2⁻": "singlet"}, "in_ωB97M-V_eV": {"adiabatic ionisation energy": 6.81, "adiabatic electron affinity": 0.57}}, {"species": "CH3", "name": "methyl radical", "spins": {"CH3": "doublet", "CH3⁺": "singlet", "CH3⁻": "singlet"}, "in_ωB97M-V_eV": {"adiabatic ionisation energy": 9.74, "adiabatic electron affinity": 0.05}}], "thresholds": [{"bond dissociation energy at 0 K": "Et2S → CH3CH2SCH2 + CH3", "eV": {"ωB97M-V": 3.45, "PBE0-D3(BJ)": 3.35, "r²SCAN-D4": 3.07, "B2GP-PLYP-D3(BJ)": 3.35, "CCSD(T)": 3.44}, "agreement": "They agree on its sign, and span 0.38 eV (11% of ωB97M-V's).", "of_which_eV": {"zero-point": -0.36, "spin–orbit": 0.0}}, {"dissociative ionisation": "e⁻ + Et2S → CH3CH2SCH2⁺ + CH3 + 2 e⁻", "eV": {"ωB97M-V": 10.26, "PBE0-D3(BJ)": 10.27, "r²SCAN-D4": 10.03, "B2GP-PLYP-D3(BJ)": 10.16, "CCSD(T)": 10.26}, "agreement": "They agree on its sign, and span 0.24 eV (2% of ωB97M-V's).", "of_which_eV": {"zero-point": -0.28, "spin–orbit": 0.0}, "dissociation_energy_of_Et2S⁺_into_these_in_ωB97M-V_eV": 1.95}, {"dissociative ionisation": "e⁻ + Et2S → CH3CH2SCH2 + CH3⁺ + 2 e⁻", "eV": {"ωB97M-V": 13.19, "PBE0-D3(BJ)": 13.34, "r²SCAN-D4": 13.23, "B2GP-PLYP-D3(BJ)": 13.13, "CCSD(T)": 13.25}, "agreement": "They agree on its sign, and span 0.21 eV (2% of ωB97M-V's).", "of_which_eV": {"zero-point": -0.32, "spin–orbit": 0.0}, "dissociation_energy_of_Et2S⁺_into_these_in_ωB97M-V_eV": 4.88}, {"dissociative attachment": "e⁻ + Et2S → CH3CH2SCH2⁻ + CH3", "eV": {"ωB97M-V": 2.88, "PBE0-D3(BJ)": 2.87, "r²SCAN-D4": 2.61, "B2GP-PLYP-D3(BJ)": 2.83, "CCSD(T)": 2.83}, "agreement": "They agree on its sign, and span 0.27 eV (9% of ωB97M-V's).", "of_which_eV": {"zero-point": -0.4, "spin–orbit": 0.0}}, {"dissociative attachment": "e⁻ + Et2S → CH3CH2SCH2 + CH3⁻", "eV": {"ωB97M-V": 3.4, "PBE0-D3(BJ)": 3.42, "r²SCAN-D4": 3.2, "B2GP-PLYP-D3(BJ)": 3.4, "CCSD(T)": 3.39}, "agreement": "They agree on its sign, and span 0.22 eV (6% of ωB97M-V's).", "of_which_eV": {"zero-point": -0.39, "spin–orbit": 0.0}}, {"ion pair": "e⁻ + Et2S → CH3CH2SCH2⁺ + CH3⁻ + e⁻", "eV": {"ωB97M-V": 10.21, "PBE0-D3(BJ)": 10.35, "r²SCAN-D4": 10.16, "B2GP-PLYP-D3(BJ)": 10.21, "CCSD(T)": 10.21}, "agreement": "They agree on its sign, and span 0.19 eV (2% of ωB97M-V's).", "of_which_eV": {"zero-point": -0.31, "spin–orbit": 0.0}}]}, {"parts": [{"species": "CH3CH2S", "spins": {"CH3CH2S": "doublet", "CH3CH2S⁺": "singlet", "CH3CH2S⁻": "singlet"}, "in_ωB97M-V_eV": {"adiabatic ionisation energy, to CH3CH2S⁺ (rearranged)": 7.13, "adiabatic electron affinity": 1.88}, "notes": ["CH3CH2S⁺ has 1 stretched or broken C–H bond (2.26 Å) and 1 new S–H contact at a bonding distance (1.35 Å).", "In the search's def2-SVP, the lowest form with the neutral's bonds is a triplet 1.8 eV higher, which may not be a minimum."]}, {"species": "C2H5", "name": "ethyl radical", "spins": {"C2H5": "doublet", "C2H5⁺": "singlet", "C2H5⁻": "singlet"}, "in_ωB97M-V_eV": {"adiabatic ionisation energy": 7.99, "adiabatic electron affinity": -0.24}}], "thresholds": [{"bond dissociation energy at 0 K": "Et2S → CH3CH2S + C2H5", "eV": {"ωB97M-V": 3.04, "PBE0-D3(BJ)": 2.95, "r²SCAN-D4": 2.77, "B2GP-PLYP-D3(BJ)": 2.94, "CCSD(T)": 3.05}, "agreement": "They agree on its sign, and span 0.28 eV (9% of ωB97M-V's).", "of_which_eV": {"zero-point": -0.26, "spin–orbit": -0.01}}, {"dissociative ionisation": "e⁻ + Et2S → CH3CH2S⁺ (rearranged) + C2H5 + 2 e⁻", "eV": {"ωB97M-V": 10.17, "PBE0-D3(BJ)": 10.16, "r²SCAN-D4": 9.93, "B2GP-PLYP-D3(BJ)": 10.12, "CCSD(T)": 10.26}, "agreement": "They agree on its sign, and span 0.33 eV (3% of ωB97M-V's).", "of_which_eV": {"zero-point": -0.3, "spin–orbit": 0.0}, "dissociation_energy_of_Et2S⁺_into_these_in_ωB97M-V_eV": 1.87}, {"dissociative ionisation": "e⁻ + Et2S → CH3CH2S + C2H5⁺ + 2 e⁻", "eV": {"ωB97M-V": 11.04, "PBE0-D3(BJ)": 11.11, "r²SCAN-D4": 11.05, "B2GP-PLYP-D3(BJ)": 11.03, "CCSD(T)": 11.14}, "agreement": "They agree on its sign, and span 0.11 eV (1% of ωB97M-V's).", "of_which_eV": {"zero-point": -0.22, "spin–orbit": -0.01}, "dissociation_energy_of_Et2S⁺_into_these_in_ωB97M-V_eV": 2.73}, {"dissociative attachment": "e⁻ + Et2S → CH3CH2S⁻ + C2H5", "eV": {"ωB97M-V": 1.17, "PBE0-D3(BJ)": 1.17, "r²SCAN-D4": 0.97, "B2GP-PLYP-D3(BJ)": 1.13, "CCSD(T)": 1.14}, "agreement": "They agree on its sign, and span 0.20 eV (17% of ωB97M-V's).", "of_which_eV": {"zero-point": -0.25, "spin–orbit": 0.0}}, {"dissociative attachment": "e⁻ + Et2S → CH3CH2S + C2H5⁻", "eV": {"ωB97M-V": 3.29, "PBE0-D3(BJ)": 3.34, "r²SCAN-D4": 3.21, "B2GP-PLYP-D3(BJ)": 3.28, "CCSD(T)": 3.27}, "agreement": "They agree on its sign, and span 0.13 eV (4% of ωB97M-V's).", "of_which_eV": {"zero-point": -0.3, "spin–orbit": -0.01}}, {"ion pair": "e⁻ + Et2S → CH3CH2S⁻ + C2H5⁺ + e⁻", "eV": {"ωB97M-V": 9.16, "PBE0-D3(BJ)": 9.34, "r²SCAN-D4": 9.26, "B2GP-PLYP-D3(BJ)": 9.22, "CCSD(T)": 9.23}, "agreement": "They agree on its sign, and span 0.18 eV (2% of ωB97M-V's).", "of_which_eV": {"zero-point": -0.22, "spin–orbit": 0.0}}]}, {"parts": [{"species": "CH3CHSCH2CH3", "spins": {"CH3CHSCH2CH3": "doublet", "CH3CHSCH2CH3⁺": "singlet", "CH3CHSCH2CH3⁻": "singlet"}, "in_ωB97M-V_eV": {"adiabatic ionisation energy": 6.29, "adiabatic electron affinity": 0.46}}, {"species": "H", "name": "hydrogen atom", "spins": {"H": "doublet", "H⁺": "singlet", "H⁻": "singlet"}, "in_ωB97M-V_eV": {"adiabatic ionisation energy": 13.45, "adiabatic electron affinity": 0.76}}], "thresholds": [{"bond dissociation energy at 0 K": "Et2S → CH3CHSCH2CH3 + H", "eV": {"ωB97M-V": 3.89, "PBE0-D3(BJ)": 3.72, "r²SCAN-D4": 3.65, "B2GP-PLYP-D3(BJ)": 3.81, "CCSD(T)": 3.91}, "agreement": "They agree on its sign, and span 0.26 eV (7% of ωB97M-V's).", "of_which_eV": {"zero-point": -0.39, "spin–orbit": 0.0}}, {"dissociative ionisation": "e⁻ + Et2S → CH3CHSCH2CH3⁺ + H + 2 e⁻", "eV": {"ωB97M-V": 10.18, "PBE0-D3(BJ)": 10.11, "r²SCAN-D4": 10.05, "B2GP-PLYP-D3(BJ)": 10.1, "CCSD(T)": 10.25}, "agreement": "They agree on its sign, and span 0.20 eV (2% of ωB97M-V's).", "of_which_eV": {"zero-point": -0.33, "spin–orbit": 0.0}, "dissociation_energy_of_Et2S⁺_into_these_in_ωB97M-V_eV": 1.87}, {"dissociative ionisation": "e⁻ + Et2S → CH3CHSCH2CH3 + H⁺ + 2 e⁻", "eV": {"ωB97M-V": 17.34, "PBE0-D3(BJ)": 17.36, "r²SCAN-D4": 17.25, "B2GP-PLYP-D3(BJ)": 17.39, "CCSD(T)": 17.52}, "agreement": "They agree on its sign, and span 0.27 eV (2% of ωB97M-V's).", "of_which_eV": {"zero-point": -0.39, "spin–orbit": 0.0}, "dissociation_energy_of_Et2S⁺_into_these_in_ωB97M-V_eV": 9.04}, {"dissociative attachment": "e⁻ + Et2S → CH3CHSCH2CH3⁻ + H", "eV": {"ωB97M-V": 3.44, "PBE0-D3(BJ)": 3.37, "r²SCAN-D4": 3.31, "B2GP-PLYP-D3(BJ)": 3.41, "CCSD(T)": 3.41}, "agreement": "They agree on its sign, and span 0.13 eV (4% of ωB97M-V's).", "of_which_eV": {"zero-point": -0.45, "spin–orbit": 0.0}}, {"dissociative attachment": "e⁻ + Et2S → CH3CHSCH2CH3 + H⁻", "eV": {"ωB97M-V": 3.13, "PBE0-D3(BJ)": 3.14, "r²SCAN-D4": 2.97, "B2GP-PLYP-D3(BJ)": 3.31, "CCSD(T)": 3.19}, "agreement": "They agree on its sign, and span 0.34 eV (11% of ωB97M-V's).", "of_which_eV": {"zero-point": -0.39, "spin–orbit": 0.0}}, {"ion pair": "e⁻ + Et2S → CH3CHSCH2CH3⁺ + H⁻ + e⁻", "eV": {"ωB97M-V": 9.42, "PBE0-D3(BJ)": 9.52, "r²SCAN-D4": 9.37, "B2GP-PLYP-D3(BJ)": 9.59, "CCSD(T)": 9.53}, "agreement": "They agree on its sign, and span 0.22 eV (2% of ωB97M-V's).", "of_which_eV": {"zero-point": -0.33, "spin–orbit": 0.0}}]}, {"parts": [{"species": "CH3CH2SCH2CH2", "spins": {"CH3CH2SCH2CH2": "doublet", "CH3CH2SCH2CH2⁺": "singlet", "CH3CH2SCH2CH2⁻": "singlet"}, "in_ωB97M-V_eV": {"adiabatic ionisation energy, to CH3CH2SCH2CH2⁺ (rearranged)": 5.93, "adiabatic electron affinity, to CH3CH2SCH2CH2⁻ (as loosely held pieces)": 1.74}, "notes": ["CH3CH2SCH2CH2⁺ has 1 stretched or broken C–H bond (2.10 Å) and 1 new C–H contact at a bonding distance (1.10 Å).", "CH3CH2SCH2CH2⁻ has 1 stretched or broken C–S bond (3.66 Å). Without the long bond, its pieces are C2H4 (Hirshfeld charge -0.11) and C2H5S (Hirshfeld charge -0.89)."]}, {"species": "H", "name": "hydrogen atom", "spins": {"H": "doublet", "H⁺": "singlet", "H⁻": "singlet"}, "in_ωB97M-V_eV": {"adiabatic ionisation energy": 13.45, "adiabatic electron affinity": 0.76}}], "thresholds": [{"bond dissociation energy at 0 K": "Et2S → CH3CH2SCH2CH2 + H", "eV": {"ωB97M-V": 4.25, "PBE0-D3(BJ)": 4.09, "r²SCAN-D4": 4.01, "B2GP-PLYP-D3(BJ)": 4.16, "CCSD(T)": 4.25}, "agreement": "They agree on its sign, and span 0.24 eV (6% of ωB97M-V's).", "of_which_eV": {"zero-point": -0.41, "spin–orbit": 0.0}}, {"dissociative ionisation": "e⁻ + Et2S → CH3CH2SCH2CH2⁺ (rearranged) + H + 2 e⁻", "eV": {"ωB97M-V": 10.18, "PBE0-D3(BJ)": 10.11, "r²SCAN-D4": 10.05, "B2GP-PLYP-D3(BJ)": 10.1, "CCSD(T)": 10.25}, "agreement": "They agree on its sign, and span 0.20 eV (2% of ωB97M-V's).", "of_which_eV": {"zero-point": -0.33, "spin–orbit": 0.0}, "dissociation_energy_of_Et2S⁺_into_these_in_ωB97M-V_eV": 1.88}, {"dissociative ionisation": "e⁻ + Et2S → CH3CH2SCH2CH2 + H⁺ + 2 e⁻", "eV": {"ωB97M-V": 17.7, "PBE0-D3(BJ)": 17.73, "r²SCAN-D4": 17.62, "B2GP-PLYP-D3(BJ)": 17.74, "CCSD(T)": 17.85}, "agreement": "They agree on its sign, and span 0.23 eV (1% of ωB97M-V's).", "of_which_eV": {"zero-point": -0.41, "spin–orbit": 0.0}, "dissociation_energy_of_Et2S⁺_into_these_in_ωB97M-V_eV": 9.39}, {"dissociative attachment": "e⁻ + Et2S → CH3CH2SCH2CH2⁻ (as loosely held pieces) + H", "eV": {"ωB97M-V": 2.51, "PBE0-D3(BJ)": 2.62, "r²SCAN-D4": 2.53, "B2GP-PLYP-D3(BJ)": 2.47, "CCSD(T)": 2.43}, "agreement": "They agree on its sign, and span 0.19 eV (8% of ωB97M-V's).", "of_which_eV": {"zero-point": -0.45, "spin–orbit": 0.0}}, {"dissociative attachment": "e⁻ + Et2S → CH3CH2SCH2CH2 + H⁻", "eV": {"ωB97M-V": 3.49, "PBE0-D3(BJ)": 3.51, "r²SCAN-D4": 3.34, "B2GP-PLYP-D3(BJ)": 3.65, "CCSD(T)": 3.53}, "agreement": "They agree on its sign, and span 0.31 eV (9% of ωB97M-V's).", "of_which_eV": {"zero-point": -0.41, "spin–orbit": 0.0}}, {"ion pair": "e⁻ + Et2S → CH3CH2SCH2CH2⁺ (rearranged) + H⁻ + e⁻", "eV": {"ωB97M-V": 9.42, "PBE0-D3(BJ)": 9.52, "r²SCAN-D4": 9.37, "B2GP-PLYP-D3(BJ)": 9.59, "CCSD(T)": 9.53}, "agreement": "They agree on its sign, and span 0.22 eV (2% of ωB97M-V's).", "of_which_eV": {"zero-point": -0.33, "spin–orbit": 0.0}}]}], "notes": ["In ωB97M-V the lowest dissociative ionisation here is e⁻ + Et2S → CH3CH2S⁺ (rearranged) + C2H5 + 2 e⁻, at 10.17 eV. Another is lower in PBE0-D3(BJ), B2GP-PLYP-D3(BJ) and CCSD(T).", "Of the thresholds given, the lowest whose ion keeps its own bonds is e⁻ + Et2S → CH3CHSCH2CH3⁺ + H + 2 e⁻, at 10.18 eV.", "In ωB97M-V the lowest dissociative attachment here is e⁻ + Et2S → CH3CH2S⁻ + C2H5, at 1.17 eV. It's the lowest in the other methods too."]}, "structures": [{"species": "Et2S", "spin": "singlet", "in_ωB97X-D3(BJ)": {"parts": [{"part": "CH3", "count": 1, "distances_Å": {"C–H": [1.101, 1.101, 1.102]}, "Hirshfeld_charge_e": 0.01}, {"part": "CH2", "count": 1, "distances_Å": {"C–C": 1.524, "C–H": [1.101, 1.101]}, "Hirshfeld_charge_e": 0.02}, {"part": "S", "count": 1, "distances_Å": {"C–S": [1.806, 1.806]}, "Hirshfeld_charge_e": -0.06}, {"part": "CH2", "count": 1, "distances_Å": {"C–H": [1.101, 1.101]}, "Hirshfeld_charge_e": 0.02}, {"part": "CH3", "count": 1, "distances_Å": {"C–C": 1.524, "C–H": [1.101, 1.101, 1.102]}, "Hirshfeld_charge_e": 0.01}], "zero_point_energy_eV": 3.658, "atoms_Å": "C 0.000 0.000 0.000; C 1.237 -0.049 0.888; S 1.046 0.749 2.497; C 0.703 2.460 2.034; C 1.819 3.147 1.256; H -0.875 -0.417 0.523; H -0.244 1.032 -0.298; H 0.162 -0.579 -0.924; H 2.115 0.369 0.372; H 1.491 -1.091 1.140; H -0.252 2.511 1.488; H 0.538 2.966 2.999; H 1.576 4.209 1.085; H 2.771 3.091 1.805; H 1.970 2.682 0.269"}}, {"species": "Et2S⁺", "spin": "doublet", "⟨S²⟩_in_ωB97M-V": 0.75, "starts_relaxed": {"by the learned potential": 48, "by DFT": 3}, "in_ωB97X-D3(BJ)": {"parts": [{"part": "CH3", "count": 1, "distances_Å": {"C–H": [1.099, 1.1, 1.1]}, "Hirshfeld_charge_e": 0.13, "Hirshfeld_spin": 0.0}, {"part": "CH2", "count": 1, "distances_Å": {"C–C": 1.524, "C–H": [1.105, 1.106]}, "Hirshfeld_charge_e": 0.15, "Hirshfeld_spin": 0.1}, {"part": "S", "count": 1, "distances_Å": {"C–S": [1.781, 1.781]}, "Hirshfeld_charge_e": 0.44, "Hirshfeld_spin": 0.8}, {"part": "CH2", "count": 1, "distances_Å": {"C–H": [1.104, 1.106]}, "Hirshfeld_charge_e": 0.15, "Hirshfeld_spin": 0.1}, {"part": "CH3", "count": 1, "distances_Å": {"C–C": 1.524, "C–H": [1.099, 1.099, 1.1]}, "Hirshfeld_charge_e": 0.13, "Hirshfeld_spin": 0.0}], "zero_point_energy_eV": 3.609, "atoms_Å": "C 0.000 0.000 0.000; C -1.331 0.239 -0.702; S -2.711 -0.114 0.367; C -4.130 0.068 -0.693; C -5.434 -0.061 0.086; H 0.119 -1.053 0.292; H 0.106 0.634 0.893; H 0.815 0.254 -0.694; H -1.469 -0.384 -1.604; H -1.467 1.291 -1.017; H -4.016 -0.713 -1.469; H -4.018 1.042 -1.201; H -5.533 0.731 0.842; H -5.515 -1.040 0.580; H -6.275 0.035 -0.617"}}], "run_times": ["ωB97X-D3(BJ) relaxations of a neutral species, with its vibrations, and its single points in four functionals and with spin–orbit coupling, and its ions at that structure, its Hartree–Fock orbitals and its dipole in small fields, in PySCF, 8 runs (1 to 15 atoms): 6 to 687 s each on 4 vCPUs (AMD EPYC, Intel Xeon).", "CCSD(T) in a quadruple-zeta basis, in PySCF, 18 runs (11 to 15 atoms): 51 to 1,100 s each on 8 vCPUs (AMD EPYC, Intel Xeon).", "search over the ions' shapes, conformers and spins, with the learned potential OrbMol-v2, 7 runs (4 to 15 atoms): 24 to 158 s each on 4 vCPUs (AMD EPYC).", "ωB97X-D3(BJ) relaxations of a cation, with its vibrations, and its single points in four functionals and with spin–orbit coupling, in PySCF, 9 runs (1 to 15 atoms): 4 to 481 s each on 4 vCPUs (AMD EPYC).", "ωB97X-D3(BJ) relaxations of an anion, in PySCF (15 atoms): 439 s on 4 vCPUs (Intel Xeon).", "search over shapes, conformers and spins, with the learned potential OrbMol-v2, 3 runs (11 to 14 atoms): 29 to 35 s each on 4 vCPUs (AMD EPYC).", "ωB97X-D3(BJ) relaxations of an anion, with its vibrations, and its single points in four functionals and with spin–orbit coupling, in PySCF, 7 runs (1 to 14 atoms): 4 to 591 s each on 4 vCPUs (AMD EPYC, Intel Xeon).", "CCSD(T) in a quadruple-zeta basis, in PySCF, 12 runs (1 to 8 atoms): 4 to 181 s each on 4 vCPUs (AMD EPYC)."]}